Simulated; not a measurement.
{"formula": "IrPdPt", "space_group": "P3m1", "property": "electric field gradients and quadrupole couplings", "method": {"name": "r²SCAN", "program": "our DFT code", "known_error": "These runs use's own PAW data, which differ from the ground state's."}, "notes": ["The gradients are for atoms at rest. Vzz is the tensor's principal value of largest size. A coupling is the size of eQVzz/h, for the isotope's tabulated quadrupole moment Q (Stone, IAEA, INDC(NDS)-0833, 2021).", "Spin–orbit coupling is left out, which can move the gradients at and beside Ir and Pt. In our tests it moved some heavy elements' by next to nothing, and Bi's in Bi₂Se₃ by over half.", "We haven't compared a gradient at Pt with measurement, so the known error doesn't cover it."], "caution": "Some of these results are doubtful; see the notes after them.", "values": {"sites": {"Ir": {"Vzz_1e21_V_per_m2": 3.6, "asymmetry": 0.0, "Vzz_axis": "along c", "isotope": "191Ir", "quadrupole_coupling_size_MHz": 71.0, "highest_NQR_line_MHz": 35.5}, "Pd": {"Vzz_1e21_V_per_m2": 2.38, "asymmetry": 0.0, "isotope": "105Pd", "quadrupole_coupling_size_MHz": 38.0, "highest_NQR_line_MHz": 11.4}, "Pt": {"Vzz_1e21_V_per_m2": 1.26, "asymmetry": 0.0}}}, "structure": {"cell": {"a": 2.755, "c": 6.727}, "sites": [["Ir", "1a", 0, 0, 0], ["Pd", "1b", "1/3", "2/3", 0.3271], ["Pt", "1c", "2/3", "1/3", 0.6683]], "relaxed_in": "r²SCAN", "starting_structure": "a calculated one from the Alexandria database"}, "ground_state": {"method": "r²SCAN", "program": "our DFT code", "energy_above_hull_meV_per_atom": 94, "magnetic_order": "none"}, "notes_on_the_results": {"notes": ["At Ir, a coarser mesh of k-points changes the gradient by 9%.", "By Löwdin's projections in our DFT code, Ir's d orbitals hold 7.87 electrons, and dxy + dx²−y² − (dxz + dyz)/2 − dz² is −0.03, with z along the axis of Vzz. These counts move charge from anions to cations, so they compare only between sites with like neighbours, and to about 0.03 electron. A positive imbalance makes Vzz more positive, but uneven p orbitals, which aren't counted, often outweigh it.", "The gradient at Pd and Pt is what is left of large parts that cancel. In our repeats of gradients over 0.3 × 10²¹ V/m² that passed our other checks, our DFT code's and VASP's sizes differed by over a quarter at 3 of 36 sites of Pd.", "The gradient at Ir is less sure than the known error says.", "At Pd and Pt, a coarser mesh of k-points may change the gradient by up to a quarter, or by 0.04 × 10²¹ V/m² where it is small."]}, "run_times": {"this_property": ["Our DFT code, r²SCAN single point with electric field gradients (3 atoms, 24,696 k-points): 3.9 min on 4 vCPUs (Intel Xeon).", "Our DFT code, r²SCAN single point with electric field gradients on a coarser k-mesh as a check (3 atoms, 9,000 k-points): 38 s on 4 vCPUs (Intel Xeon).", "Our DFT code, r²SCAN single point (3 atoms, 4,608 k-points): 41 s on 4 vCPUs (Intel Xeon).", "Together these used 21 vCPU-minutes."]}}